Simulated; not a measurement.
{"formula": "Au7Al5", "space_group": "C2/m", "property": "orbital make-up of the electronic states", "method": {"name": "r²SCAN, with Löwdin's projections of the states", "program": "our DFT code", "known_error": "In our tests on 61 crystals, our DFT code and VASP agreed within 0.05 eV on a centre and 1 point on a share nine times in ten, but another choice of orbitals often changes a share by 10 to 60% of itself, and typically moves a centre by 0.1 eV, or by 0.3 for an early metal's d and 0.7 for a metal's p."}, "notes": ["Our DFT code projects the states on free atoms' orbitals, made orthogonal by Löwdin's method, and our own script averages over energy, so counts and shares are approximate.", "A shell's centre is the mean energy of the middle 80% of its filled states, over all its element's atoms, and its marks are the means around their 10% and 90% points. Its count includes its share of the bonds, so a formally empty shell has one too.", "Energies are from the Fermi level, and states are counted down to −12 eV, or −17 for Al 3p. A shell may have gaps between its marks, so its centre is a mean and needn't be a level. Weight in a distant band can pull a mark far out, and the centre too.", "Densities of states are of both spins, and are converged to about 5%, except beside narrow peaks and in dips. Those at the Fermi level are averaged over about 0.1 eV, so beside a steep edge they take in its tail.", "These states are calculated without spin–orbit coupling, which would split Au 5d."], "caution": "Some of these results are doubtful; see the notes after them.", "structure": {"cell": {"a": 13.238, "b": 3.368, "c": 10.653, "beta": 122}, "sites": [["Au", "2a", 0, 0, 0], ["Au", "4i", 0.1491, 0, 0.7836], ["Au", "4i", 0.1753, 0, 0.537], ["Au", "4i", 0.4464, 0, 0.7195], ["Al", "2d", 0, 0.5, 0.5], ["Al", "4i", 0.2053, 0, 0.2446], ["Al", "4i", 0.3532, 0, 0.0228]], "relaxed_in": "r²SCAN", "starting_structure": "a calculated one from the Alexandria database"}, "values": {"filled_shells": {"Au 5d": {"electrons_per_atom": 9.6, "centre_eV": -5.49, "lower_mark_eV": -7.1, "upper_mark_eV": -3.6}, "Al 3p": {"electrons_per_atom": 2.3, "centre_eV": -4.56, "lower_mark_eV": -8.6, "upper_mark_eV": -0.8}}, "states_at_the_fermi_level_per_eV_per_atom": 0.28, "mean_states_per_eV_per_atom_in_ranges_from_the_fermi_level": {"−1.5 to 0 eV": 0.28, "−0.3 to 0 eV": 0.25, "0 to 0.3 eV": 0.28, "0 to 1.5 eV": 0.24}, "shares_at_the_fermi_level_percent": {"Al 3p": 43, "Au 5d": 14, "the rest": 42}, "states_at_the_fermi_level_per_eV_per_atom_of_its_element": {"Au 5d": 0.067, "Al 3p": 0.29}}, "ground_state": {"method": "r²SCAN", "program": "our DFT code", "energy_above_hull_meV_per_atom": 64, "magnetic_order": "none"}, "notes_on_the_results": {"notes": ["Within 1.5 eV of the Fermi level the density of states, per eV and atom and averaged over about 0.1 eV, is highest (0.32) at −1.45 eV. Within 1.5 eV of the Fermi level it is lowest (0.20) at +1.10 eV.", "The rest of the states lies in shells that aren't named, such as most elements' outer s, or in no orbital, as between the atoms. At the Fermi level it is so large that the named shells are a poor description. Most metals' empty p shells aren't projected on, so their neighbours' counts and shares take in part of that weight."]}, "run_times": {"this_property": ["Our DFT code, r²SCAN single point with density of states (12 atoms, 11×11×11 k-mesh, 21×21×21 k-mesh for the density of states): 2.8 min on 16 vCPUs (AMD EPYC)."]}}